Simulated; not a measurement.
{"formula": "YPd9Ga2", "space_group": "P4/mmm", "property": "electric field gradients and quadrupole couplings", "method": {"name": "r²SCAN", "program": "our DFT code", "known_error": "In our tests on 74 crystals, 83 quadrupole couplings of various elements lay typically 10% from the measured ones, and within 25% four times in five, though small ones can be far off."}, "notes": ["The gradients are for atoms at rest. Vzz is the tensor's principal value of largest size. A coupling is the size of eQVzz/h, for the isotope's tabulated quadrupole moment Q (Stone, IAEA, INDC(NDS)-0833, 2021). A site's number counts its element's sites in the structure's order."], "caution": "Some of these results are doubtful; see the notes after them.", "structure": {"cell": {"a": 4.017, "c": 11.541}, "sites": [["Y", "1a", 0, 0, 0], ["Pd", "1c", 0.5, 0.5, 0], ["Pd", "2e", 0, 0.5, 0.5], ["Pd", "2h", 0.5, 0.5, 0.3398], ["Pd", "4i", 0, 0.5, 0.1827], ["Ga", "2g", 0, 0, 0.3427]], "relaxed_in": "r²SCAN", "starting_structure": "a calculated one from the Alexandria database"}, "values": {"sites": {"Y": {"Vzz_1e21_V_per_m2": -0.45, "asymmetry": 0.0}, "Pd1": {"Vzz_1e21_V_per_m2": -14.0, "asymmetry": 0.0, "isotope": "105Pd", "quadrupole_coupling_size_MHz": 223, "highest_NQR_line_MHz": 67.0}, "Pd2": {"Vzz_1e21_V_per_m2": -4.91, "asymmetry": 0.39, "isotope": "105Pd", "quadrupole_coupling_size_MHz": 78.3, "highest_NQR_line_MHz": 22.8}, "Pd3": {"Vzz_1e21_V_per_m2": -2.71, "asymmetry": 0.0, "isotope": "105Pd", "quadrupole_coupling_size_MHz": 43.3, "highest_NQR_line_MHz": 13.0}, "Pd4": {"Vzz_1e21_V_per_m2": -7.29, "asymmetry": 0.37, "isotope": "105Pd", "quadrupole_coupling_size_MHz": 116, "highest_NQR_line_MHz": 34.0}, "Ga": {"Vzz_1e21_V_per_m2": -0.56, "asymmetry": 0.0, "Vzz_axis": "along c", "isotope": "69Ga", "quadrupole_coupling_size_MHz": 2.31, "highest_NQR_line_MHz": 1.15}}}, "ground_state": {"method": "r²SCAN", "program": "our DFT code", "energy_above_hull_meV_per_atom": 41, "magnetic_order": "none"}, "notes_on_the_results": {"notes": ["At Ga, a coarser mesh of k-points changes the gradient by 7%.", "By Löwdin's projections, Ga's p orbital along the axis of Vzz holds 0.69 electrons, and the two across it 0.67 each on average. These counts move charge from anions to cations, so they compare only between sites with like neighbours, and to about 0.03 electron. In our tests an imbalance of under 0.2 electron followed the gradient poorly.", "The gradient at Pd1, Pd2, Pd3 and Pd4 is what is left of large parts that cancel. In our repeats of gradients over 0.3 × 10²¹ V/m² that passed our other checks, our DFT code's and VASP's sizes differed by over a quarter at 3 of 36 sites of Pd and 12 of 55 of Pt.", "At Y, Pd1, Pd2, Pd3 and Pd4, a coarser mesh of k-points may change the gradient by up to a quarter, or by 0.04 × 10²¹ V/m² where it is small."]}, "run_times": {"this_property": ["Our DFT code, r²SCAN single point with electric field gradients (12 atoms, 968 k-points): 20 s on 16 vCPUs (Intel Xeon).", "Our DFT code, r²SCAN single point with electric field gradients (12 atoms, 432 k-points): 43 s on 4 vCPUs (Intel Xeon).", "Our DFT code, r²SCAN single point (12 atoms, 432 k-points): 62 s on 4 vCPUs (Intel Xeon).", "Together these used 12 vCPU-minutes."]}}